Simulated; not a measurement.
{"formula": "Y2Zr2O7", "space_group": "Fd-3m", "property": "spin–orbit splittings at the band edges", "method": {"name": "r²SCAN with spin–orbit coupling", "program": "dft", "known_error": "In our tests on 11 semiconductors with no atom heavier than tellurium, r²SCAN's split-off energies were typically 5% under the measured ones (in Carrier and Wei, arXiv:cond-mat/0403409), while its gaps are usually too narrow, and its spin splittings have had only one test against measurement (Sakano et al., arXiv:1205.3005)."}, "notes": ["The bands, and so the gap, were made self-consistent with spin–orbit coupling, with no atom moved.", "The crystal has an inversion, which with time reversal keeps every level twofold, so no band's spins are split.", "The remaining notes are on the crystal's structure and ground state.", "The gap in r²SCAN is typically 20 to 30% too narrow, by our tests."], "caution": "The crystal's structure or ground state is in some doubt; see the notes after the results.", "values": {"r²SCAN_gap_without_the_coupling_eV": 3.4, "r²SCAN_gap_with_the_coupling_eV": 3.4, "valence_top_at": "Γ", "conduction_bottom_at": "Γ", "valence_spin_splitting_meV": 0, "valence_spin_splitting_coefficient_α_eV_Å": 0, "conduction_spin_splitting_meV": 0, "conduction_spin_splitting_coefficient_α_eV_Å": 0}, "structure": {"origin_choice": 2, "cell": {"a": 10.492}, "sites": [["Y", "16c", 0, 0, 0], ["Zr", "16d", 0.5, 0.5, 0.5], ["O", "8a", 0.125, 0.125, 0.125], ["O", "48f", 0.4099, 0.125, 0.125]], "relaxed_in": "r²SCAN", "starting_structure": "a calculated one from the Materials Project"}, "ground_state": {"method": "r²SCAN", "program": "dft", "energy_above_hull_meV_per_atom": 55, "magnetic_order": "none"}, "notes_on_the_results": {"notes": ["Without the coupling, neither edge is a threefold level that lies clear of the other bands, so no split-off energy is given.", "The remaining notes are on the crystal's structure and ground state.", "Learned potentials relaxed some other structures of this formula and put them higher, and DFT didn't calculate them, so one may still be lower."]}, "run_times": {"this_property": ["r²SCAN+SOC single point with band energies (22 atoms, 3×3×3 k-mesh, with a search for the band edges over many further k-points): 74 s on 16 vCPUs (AMD EPYC)."]}}